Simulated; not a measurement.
{"series": "Ions by the loss of F from SnFₙ(OH), in the gas", "what_changes": "the number of F ligands, n", "about": "These values are gathered from the members' own records, and the series may have further members that aren't given here. A pair of members is compared in the methods that have both. The methods disagree on it if two put it in opposite orders, each by more than any stated margin, and it's otherwise too close to tell if one is within that margin. Signs are counted likewise. A percentage is null where the mean size is within the margin. Agreement between methods doesn't show that they're right.", "quantities": [{"quantity": "the threshold at 0 K of dissociative attachment, with the electron on what is lost, in eV", "methods_and_checks": ["A threshold is the least energy that an electron has to bring for the parts at rest, with no barrier or resonance calculated, and a negative one means that the step gives out energy. Single points in PySCF, in a triple-zeta basis with diffuse functions (quadruple zeta for CCSD(T)), on ωB97X-D3(BJ) structures, with a shared spin–orbit shift and, unless the value is vertical, zero-point energy. A member may never have been made. Each ion has the lowest form that any start reached. Other isomers weren't searched for, and may lie lower. Thresholds of attachment aren't checked against measurements."], "members": [{"member": "e⁻ + SnF(OH) → Sn(OH) + F⁻", "ωB97M-V": 1.98, "PBE0-D3(BJ)": 1.97, "r²SCAN-D4": 2.05, "B2GP-PLYP-D3(BJ)": 1.94, "CCSD(T)": 2.0}, {"member": "e⁻ + SnF2(OH) → SnF(OH) + F⁻", "ωB97M-V": -0.65, "PBE0-D3(BJ)": -0.54, "r²SCAN-D4": -0.39, "B2GP-PLYP-D3(BJ)": -0.76, "CCSD(T)": -0.66}, {"member": "e⁻ + SnF3(OH) → SnF2(OH) + F⁻", "ωB97M-V": 1.26, "PBE0-D3(BJ)": 1.23, "r²SCAN-D4": 1.24, "B2GP-PLYP-D3(BJ)": 1.23, "CCSD(T)": 1.41}], "agreement": {"margin": 0.05, "all methods": {"on_each_member's_sign": {"agree": 3, "disagree": 0}, "on_each_pair's_order": {"agree": 3, "disagree": 0}}, "PBE0-D3(BJ) against ωB97M-V": {"on_each_member's_sign": {"agree": 3, "disagree": 0}, "on_each_pair's_order": {"agree": 3, "disagree": 0}, "mean_difference": 0.0233, "mean_absolute_difference_as_percent_of_the_mean_size": 3.9, "mean_absolute_difference_in_changes_between_members_as_percent_of_their_mean_size": 5.3}, "r²SCAN-D4 against ωB97M-V": {"on_each_member's_sign": {"agree": 3, "disagree": 0}, "on_each_pair's_order": {"agree": 3, "disagree": 0}, "mean_difference": 0.103, "mean_absolute_difference_as_percent_of_the_mean_size": 9.0, "mean_absolute_difference_in_changes_between_members_as_percent_of_their_mean_size": 10.6}, "B2GP-PLYP-D3(BJ) against ωB97M-V": {"on_each_member's_sign": {"agree": 3, "disagree": 0}, "on_each_pair's_order": {"agree": 3, "disagree": 0}, "mean_difference": -0.06, "mean_absolute_difference_as_percent_of_the_mean_size": 4.6, "mean_absolute_difference_in_changes_between_members_as_percent_of_their_mean_size": 3.0}, "CCSD(T) against ωB97M-V": {"on_each_member's_sign": {"agree": 3, "disagree": 0}, "on_each_pair's_order": {"agree": 3, "disagree": 0}, "mean_difference": 0.0533, "mean_absolute_difference_as_percent_of_the_mean_size": 4.6, "mean_absolute_difference_in_changes_between_members_as_percent_of_their_mean_size": 6.1}}}, {"quantity": "the threshold at 0 K of dissociative ionisation, in eV", "methods_and_checks": ["A threshold is the least energy that an electron has to bring for the parts at rest, with no barrier or resonance calculated, and a negative one means that the step gives out energy. Single points in PySCF, in a triple-zeta basis with diffuse functions (quadruple zeta for CCSD(T)), on ωB97X-D3(BJ) structures, with a shared spin–orbit shift and, unless the value is vertical, zero-point energy. A member may never have been made. Each ion has the lowest form that any start reached. Other isomers weren't searched for, and may lie lower. The check that follows covers only the members that are marked as within it. On 16 measured thresholds of dissociative ionisation (of halomethanes, three hydrides and three carbonyls), ωB97M-V is off by a mean of 0.25 eV (2.1%), which passes the limit of 3% that was set beforehand, as do its trends."], "members": [{"member": "e⁻ + SnF(OH) → Sn(OH)⁺ + F + 2 e⁻", "ωB97M-V": 12.0, "PBE0-D3(BJ)": 11.93, "r²SCAN-D4": 12.13, "B2GP-PLYP-D3(BJ)": 11.96, "CCSD(T)": 12.06}, {"member": "e⁻ + SnF2(OH) → SnF(OH)⁺ + F + 2 e⁻", "ωB97M-V": 12.91, "PBE0-D3(BJ)": 12.78, "r²SCAN-D4": 12.93, "B2GP-PLYP-D3(BJ)": 12.88, "CCSD(T)": 13.0}, {"member": "e⁻ + SnF3(OH) → SnF2(OH)⁺ + F + 2 e⁻", "ωB97M-V": 13.99, "PBE0-D3(BJ)": 13.86, "r²SCAN-D4": 13.99, "B2GP-PLYP-D3(BJ)": 13.98, "CCSD(T)": 14.09}], "agreement": {"margin": 0.05, "all methods": {"on_each_member's_sign": {"agree": 3, "disagree": 0}, "on_each_pair's_order": {"agree": 3, "disagree": 0}}, "PBE0-D3(BJ) against ωB97M-V": {"on_each_member's_sign": {"agree": 3, "disagree": 0}, "on_each_pair's_order": {"agree": 3, "disagree": 0}, "mean_difference": -0.11, "mean_absolute_difference_as_percent_of_the_mean_size": 0.8, "mean_absolute_difference_in_changes_between_members_as_percent_of_their_mean_size": 3.0}, "r²SCAN-D4 against ωB97M-V": {"on_each_member's_sign": {"agree": 3, "disagree": 0}, "on_each_pair's_order": {"agree": 3, "disagree": 0}, "mean_difference": 0.05, "mean_absolute_difference_as_percent_of_the_mean_size": 0.4, "mean_absolute_difference_in_changes_between_members_as_percent_of_their_mean_size": 6.5}, "B2GP-PLYP-D3(BJ) against ωB97M-V": {"on_each_member's_sign": {"agree": 3, "disagree": 0}, "on_each_pair's_order": {"agree": 3, "disagree": 0}, "mean_difference": -0.0267, "mean_absolute_difference_as_percent_of_the_mean_size": 0.2, "mean_absolute_difference_in_changes_between_members_as_percent_of_their_mean_size": 1.5}, "CCSD(T) against ωB97M-V": {"on_each_member's_sign": {"agree": 3, "disagree": 0}, "on_each_pair's_order": {"agree": 3, "disagree": 0}, "mean_difference": 0.0833, "mean_absolute_difference_as_percent_of_the_mean_size": 0.6, "mean_absolute_difference_in_changes_between_members_as_percent_of_their_mean_size": 2.0}}}, {"quantity": "the threshold at 0 K of dissociative attachment, with the electron on what remains, in eV", "methods_and_checks": ["A threshold is the least energy that an electron has to bring for the parts at rest, with no barrier or resonance calculated, and a negative one means that the step gives out energy. Single points in PySCF, in a triple-zeta basis with diffuse functions (quadruple zeta for CCSD(T)), on ωB97X-D3(BJ) structures, with a shared spin–orbit shift and, unless the value is vertical, zero-point energy. A member may never have been made. Each ion has the lowest form that any start reached. Other isomers weren't searched for, and may lie lower. Thresholds of attachment aren't checked against measurements."], "members": [{"member": "e⁻ + SnF(OH) → Sn(OH)⁻ + F", "ωB97M-V": 4.52, "PBE0-D3(BJ)": 4.29, "r²SCAN-D4": 4.37, "B2GP-PLYP-D3(BJ)": 4.51, "CCSD(T)": 4.48}, {"member": "e⁻ + SnF2(OH) → SnF(OH)⁻ + F", "ωB97M-V": 1.93, "PBE0-D3(BJ)": 1.87, "r²SCAN-D4": 2.04, "B2GP-PLYP-D3(BJ)": 1.86, "CCSD(T)": 1.92}, {"member": "e⁻ + SnF3(OH) → SnF2(OH)⁻ + F", "ωB97M-V": 0.85, "PBE0-D3(BJ)": 0.84, "r²SCAN-D4": 0.96, "B2GP-PLYP-D3(BJ)": 0.8, "CCSD(T)": 0.97}], "agreement": {"margin": 0.05, "all methods": {"on_each_member's_sign": {"agree": 3, "disagree": 0}, "on_each_pair's_order": {"agree": 3, "disagree": 0}}, "PBE0-D3(BJ) against ωB97M-V": {"on_each_member's_sign": {"agree": 3, "disagree": 0}, "on_each_pair's_order": {"agree": 3, "disagree": 0}, "mean_difference": -0.1, "mean_absolute_difference_as_percent_of_the_mean_size": 4.1, "mean_absolute_difference_in_changes_between_members_as_percent_of_their_mean_size": 6.0}, "r²SCAN-D4 against ωB97M-V": {"on_each_member's_sign": {"agree": 3, "disagree": 0}, "on_each_pair's_order": {"agree": 3, "disagree": 0}, "mean_difference": 0.0233, "mean_absolute_difference_as_percent_of_the_mean_size": 5.1, "mean_absolute_difference_in_changes_between_members_as_percent_of_their_mean_size": 7.1}, "B2GP-PLYP-D3(BJ) against ωB97M-V": {"on_each_member's_sign": {"agree": 3, "disagree": 0}, "on_each_pair's_order": {"agree": 3, "disagree": 0}, "mean_difference": -0.0433, "mean_absolute_difference_as_percent_of_the_mean_size": 1.8, "mean_absolute_difference_in_changes_between_members_as_percent_of_their_mean_size": 1.6}, "CCSD(T) against ωB97M-V": {"on_each_member's_sign": {"agree": 3, "disagree": 0}, "on_each_pair's_order": {"agree": 3, "disagree": 0}, "mean_difference": 0.0233, "mean_absolute_difference_as_percent_of_the_mean_size": 2.3, "mean_absolute_difference_in_changes_between_members_as_percent_of_their_mean_size": 4.4}}}]}